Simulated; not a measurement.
{"property": "adsorption energy", "adsorbate": "Mo(C6H6)2", "adsorbate_name": "bis(benzene)molybdenum", "adsorbate_formula": "C12H12Mo", "surface": "bare W(110)", "series": ["Adsorption of compounds of Mo on bare W(110), changing the ligands", "Adsorption of Mo(C6H6)2 on the close-packed faces of bare metals, changing the metal", "Adsorption of Mo(C6H6)2 on the metals, nitrides and oxides that meet in selective deposition, changing the surface"], "definition": "The energy of the slab with one adsorbate, less those of the relaxed clean slab and the free adsorbate, so that a negative one means binding. It has no zero-point, thermal or spin–orbit term.", "method": "Plane-wave PAW DFT, with a dipole correction and Gaussian smearing of 0.2 eV, extrapolated to none. r²SCAN+rVV10 relaxed the slabs at a cutoff of 570 eV with a Γ-centred 3×3 mesh. rev-vdW-DF2 and vdW-DF2 each relaxed the lowest structure and its references again, with no search of its own (so a looser form may be lower in it) and with the slab scaled to its own lattice, at 510 eV (570 for vdW-DF2). The free adsorbate is in a box, at Γ with 0.01 eV of smearing, relaxed from a conformer that the learned potential OrbMol chose. The DFT code's cutoffs are the middle of a smooth edge, and its single points have its search for lower electronic states. The slab's runs have no spin, and that with the adsorbate was tested for a magnetic state.", "slab": "The slab was cut from the bulk crystal, with 4 atomic layers. The lowest 2 are held at the bulk's places. Its cell has 64 W, and one adsorbate on one side, which is 0.88 per nm².", "search": "The learned potential PET-MAD with D3 and another learned potential proposed poses from 240 starts and 48 further moves. DFT took a few steps in 15 trials, and went on to relax 3. The search was for the whole molecule, and didn't look for its reactions, whose products may lie much lower. One of DFT's starts was a structure from a separate study on the same slab. A further search with PET-MAD, from 80 more starts, let the molecule's ligands slip on its metal, and DFT's trials include its best whole poses. Starts were put in contact, so a barrier may lie between the gas and a structure here.", "known_errors": "Against 16 measured energies of NH₃ and small organic molecules on Cu, Ag, Au and Pt, r²SCAN+rVV10 failed our check. It missed them by 0.22 eV on average (31% of their mean), always binding too strongly, and changes between like cases by 0.22 eV (42%). The other methods' errors in the energies were 11% in rev-vdW-DF2, 34% in vdW-DF2 and 55% in RPBE (4 cases). None of those adsorbates had Mo. Against the RPA on its own structures, on Cu, Ru, Mo and TiN, r²SCAN+rVV10 bound molecules more strongly by 0.42 eV on average (44%, in 38 cases), and atoms and radicals by 0.45 eV (12%, in 17). rev-vdW-DF2 did so by 21% and 13%. In 70 random cases, two searches that were at least as thorough as this one differed by over 0.05 eV in five (by up to 1.2 eV, or about 50%), and in a sixth only one of them found a minimum with the molecule whole. So a lower structure is missed in a few per cent or more. In 25 cases, 1.3 to 2 times the area moved the energy by 0.02 eV on average (1%), and 0.19 at most. On ten metallic faces two more held layers moved CO's and O's energies by 0.06 eV on average (2%), and by 0.13 at most.", "notes": ["A ligand has slipped or loosened, so that 7 of the molecule's 12 Mo–C bonds are still near a normal length."], "doubts": ["Some of these results are doubtful; see the notes after them."], "adsorption_energy_eV": {"r²SCAN+rVV10": -5.24, "rev-vdW-DF2": -4.62, "vdW-DF2": -2.09}, "agreement": "The 3 functionals agree on the sign. They span 3.15 eV, or 60% of r²SCAN+rVV10's value.", "in_r²SCAN+rVV10": {"geometry": {"about": "A bond here is a distance within 0.4 Å of the sum of two covalent radii, or 0.3 Å with H.", "binding": "Its Mo is bonded to 4 W of the surface; 5 of its C are each bonded to 1 W of the surface; 2 of its C are each bonded to 3 W of the surface; 1 of its C is bonded to 2 W of the surface; 1 of its H is bonded to 1 W of the surface. Within the adsorbate 5 Mo–C bonds opened.", "bonds_to_the_surface": {"adsorbate Mo (which had bonds to 12 C) to surface W": {"ang": [2.55, 2.65, 2.88, 2.97], "bond_index_ICOBI": [0.72, 0.62, 0.33, 0.32]}, "adsorbate C (which had bonds to 2 C, 1 H and 1 Mo) to surface W": {"ang": [2.08, 2.14, 2.28, 2.34, 2.38, 2.41, 2.43, 2.47, 2.49, 2.5, 2.52, 2.52, 2.63], "bond_index_ICOBI": [0.57, 0.6, 0.31, 0.29, 0.3, 0.3, 0.34, 0.26, 0.23, 0.18, 0.24, 0.27, 0.18]}, "adsorbate H (which had bonds to 1 C) to surface W": {"ang": [2.16], "bond_index_ICOBI": [0.05]}}, "height_of_its_lowest_C_over_the_outermost_W_ang": 1.79, "its_most_changed_bonds_free_and_adsorbed_ang": {"Mo–C": [[2.277, 4.136], [2.277, 3.607], [2.277, 3.502], [2.277, 3.304]], "C–C": [[1.417, 1.524], [1.417, 1.518], [1.417, 1.51], [1.417, 1.508]], "C–H": [[1.083, 1.125], [1.083, 1.119], [1.083, 1.114], [1.083, 1.097]]}, "largest_move_in_the_slab_but_for_H_ang": {"W": 0.19}, "shortest_distance_to_its_periodic_images_ang": 2.24}, "parts_of_the_energy_eV": {"straining_the_slab": 0.7, "straining_the_adsorbate": 11.03, "between_its_periodic_images_without_the_slab": -0.04, "joining_the_two_in_those_shapes": -16.93}, "rVV10's_term_within_the_whole_eV": -1.41, "bader_charges_e": {"net_on_the_adsorbate's_atoms": -2.24, "at_its_closest_bonds_before_and_after": {"adsorbate Mo (which had bonds to 12 C)": [1.01, 0.84], "adsorbate H (which had bonds to 1 C)": [0.03, -0.01], "adsorbate C (which had bonds to 2 C, 1 H and 1 Mo)": [-0.11, -0.25], "surface W": [-0.06, 0.07]}}, "dipole_of_the_free_adsorbate_debye": 0.0, "work_function_clean_and_covered_eV": [4.99, 3.56], "d_band_centre_of_the_clean_site_from_the_fermi_level_eV": {"W": 0.0}, "other_relaxed_structures": [{"binding": "Its Mo is bonded to 4 W of the surface; 4 of its C are each bonded to 1 W of the surface; 1 of its C is bonded to 3 W of the surface; 1 of its C is bonded to 2 W of the surface; 1 of its H is bonded to 1 W of the surface. Within the adsorbate 4 Mo–C bonds opened.", "closest_bonds": ["adsorbate Mo (which had bonds to 12 C) to surface W, 2.63 Å", "adsorbate Mo (which had bonds to 12 C) to surface W, 2.74 Å"], "energy_from_the_same_zero_eV": -4.54}], "structure": {"about": "In Å, from the slab's nearest atom, with z along the outward normal.", "cell_ang": [[10.951, 0.0, 0.0], [-3.65, 10.325, 0.0], [0.0, 0.0, 28.0]], "adsorbate": ["Mo -3.87 -1.38 2.08", "C -5.27 -0.67 3.69", "C -5.14 -2.06 3.82", "C -5.65 -2.81 2.69", "C -7.01 -2.38 2.20", "C -7.04 -0.92 1.88", "C -5.83 -0.19 2.44", "H -4.92 0.03 4.45", "H -4.67 -2.52 4.68", "H -5.51 -3.89 2.75", "H -7.82 -2.71 2.86", "H -7.98 -0.41 2.21", "H -5.89 0.91 2.39", "C -1.05 0.69 1.90", "C -2.28 0.23 2.63", "C -2.18 -1.05 3.31", "C -1.54 -2.11 2.56", "C -0.28 -1.67 1.84", "C 0.11 -0.24 2.06", "H -0.81 1.75 2.19", "H -2.77 1.03 3.18", "H -2.42 -1.15 4.37", "H -1.46 -3.07 3.06", "H 0.57 -2.35 2.12", "H 0.85 -0.02 2.82"], "nearest_atoms_of_the_slab": ["W 0.00 0.00 0.00", "W -7.40 -2.66 0.11", "W 0.85 -2.66 0.00", "W -8.25 -0.02 0.00", "W -0.96 2.56 0.05", "W -5.51 -0.02 0.14", "W -1.90 -2.57 0.20", "W -2.77 0.09 0.17", "W -4.65 -2.73 0.07", "W -6.43 2.57 0.00", "W -6.46 -5.23 -0.01", "W 1.81 2.55 -0.02", "W -3.70 -5.22 0.02", "W -3.72 2.61 0.01", "W -0.99 -5.18 0.02", "W 1.75 -5.20 0.00"]}}, "as_the_other_functionals_relaxed_it": {"rev-vdW-DF2": {"lattice_longer_by_percent": 0.3, "bond_from_its_Mo_to_W_ang": 2.56}, "vdW-DF2": {"lattice_longer_by_percent": 2.7, "binding": "Its Mo is bonded to 4 W of the surface; 4 of its C are each bonded to 1 W of the surface; 1 of its C is bonded to 2 W of the surface; 1 of its C is bonded to 3 W of the surface. Within the adsorbate 7 Mo–C bonds opened.", "bond_from_its_Mo_to_W_ang": 2.58}}, "orbital_levels_from_the_vacuum_eV": {"about": "An empty level within 1.2 eV of the vacuum is left out.", "r²SCAN+rVV10": {"free_adsorbate": {"highest_filled": -3.15, "lowest_empty": -1.27}}}, "notes_on_the_results": {"doubts": ["It counts as whole, but has 5 Mo–C bonds stretched by over 18%, and so has gone part of the way to a reaction."]}, "runs_below": "They are those on the slab with its adsorbate, and any that ran out of memory. The references' had like inputs, and are left out with their warnings. The first steps were stopped after six on purpose, which the DFT code can call a failure.", "run_times": ["relaxations with a learned potential, and not DFT (89 atoms): 32 s on one shared H100.", "search for poses with the learned potential PET-MAD-S 1.6.0 and D3, 2 runs (89 atoms): 831 to 955 s each on 16 vCPUs (AMD EPYC).", "r²SCAN+rVV10 first steps from several poses in the DFT code, 4 runs (89 atoms): 1,014 to 2,144 s each on 8 vCPUs (AMD EPYC, Intel Xeon).", "r²SCAN+rVV10 relaxation, 4 runs (89 atoms): 495 to 1,171 s each on 8 vCPUs (AMD EPYC, Intel Xeon).", "r²SCAN+rVV10 single point (89 atoms): 1,054 s on 16 vCPUs (AMD EPYC).", "r²SCAN+rVV10 single point (89 atoms): 365 s on 8 vCPUs (AMD EPYC).", "run in the DFT code that needed more memory: 329 s on 8 vCPUs (AMD EPYC).", "rev-vdW-DF2 relaxation (89 atoms): 256 s on 8 vCPUs (AMD EPYC).", "rev-vdW-DF2 single point (89 atoms): 120 s on 8 vCPUs (AMD EPYC).", "vdW-DF2 relaxation (89 atoms): 1,322 s on 8 vCPUs (AMD EPYC).", "vdW-DF2 single point (89 atoms): 56 s on 16 vCPUs (AMD EPYC)."]}